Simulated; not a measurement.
{"formula": "FeInNpO6", "space_group": "P4_2nm", "property": "Mössbauer parameters", "of": {"nucleus": "237Np"}, "method": {"name": "r²SCAN", "program": "dft", "known_error": "In our tests its isomer shifts missed 6 measured ones by 6 mm/s on average, of a range of 92."}, "notes": ["The parameters are for atoms at rest. They are calculated with harder PAW data than usual. Velocities are for the γ ray of 59.54 keV. They are calculated without the U, on the structure and in the magnetic order that r²SCAN+U gave. The coupling is eQVzz, for the ground level's tabulated quadrupole moment Q of +3886 mb (Stone, IAEA, INDC(NDS)-0833, 2021).", "The isomer shift is against NpAl₂, from the density at the nucleus by a straight line that is fitted to the measured shifts of 6 sites. So few sites, of which only one is in a metal, make the known error itself unsure. The one of Np(VI) was missed by 16 mm/s when it was left out of the fit. We haven't compared this nucleus's calculated couplings with measured ones.", "Spin–orbit coupling is left out, which can move the gradients at and beside In and Np. In our tests it moved some heavy elements' by next to nothing, and Bi's in Bi₂Se₃ by over half.", "The gradients are those of the magnetic state, whose order, uneven filling of the orbitals or slight distortion can give a site a gradient or an asymmetry that the structure's symmetry forbids.", "The line was fitted to shifts from −57 to +35 mm/s, so one outside that range may be further off.", "The remaining notes are on the crystal's structure and ground state.", "The ground state's moments on neptunium are the spins alone, without the orbital moments that spin–orbit coupling brings. The real moments on neptunium, and their order, may be quite different, or they may vanish.", "In our tests on oxides, the gap in r²SCAN with a U missed measured ones by 0.5 eV on average, and was about as often too wide as too narrow.", "r²SCAN+U can choose the wrong magnetic order, or give one to a crystal that really has none."], "caution": "The crystal's structure or ground state is in some doubt; see the notes after the results.", "structure": {"cell": {"a": 4.841, "c": 9.62}, "sites": [["Fe", "2a", 0, 0, 0], ["In", "2a", 0, 0, 0.3318], ["Np", "2a", 0, 0, 0.6653], ["O", "4c", 0.187, 0.187, 0.8348], ["O", "4c", 0.1968, 0.1968, 0.1572], ["O", "4c", 0.2039, 0.2039, 0.5065]], "relaxed_in": "r²SCAN+U (U = 2.5 eV on Fe and 1 eV on Np)", "starting_structure": "a calculated one from the Alexandria database"}, "values": {"sites": {"Np": {"isomer_shift_mm_per_s": -60, "quadrupole_coupling_mm_per_s": null}}}, "ground_state": {"method": "r²SCAN+U", "program": "dft", "energy_above_hull_meV_per_atom": 17, "magnetic_order": "ferromagnetic"}, "notes_on_the_results": {"notes": ["At Np the calculation gives a quadrupole coupling eQVzz of +64.93 mm/s, from Vzz = +33.2 at right angles to c and η = 0.02, with Vzz in 10²¹ V/m².", "No quadrupole coupling is given as a value, since the f shell may be partly filled, and this calculation can't be relied on for which of its orbitals are filled.", "No hyperfine field is given, since at Np it usually comes mostly from the 5f electrons' orbital moment, which needs spin–orbit coupling.", "The remaining notes are on the crystal's structure and ground state.", "The electrons with a U may settle in several states, and this is the lowest that a search found in this cell."]}, "run_times": {"this_property": ["r²SCAN single point (18 atoms, 75 k-points, spin-polarised): 59 s on 4 vCPUs (Intel Xeon).", "r²SCAN single point (18 atoms, 192 k-points, spin-polarised): 23 s on 16 vCPUs (Intel Xeon).", "r²SCAN single point with electric field gradients (18 atoms, 192 k-points, spin-polarised, 800 eV cutoff): 76 s on 16 vCPUs (Intel Xeon).", "Together these used 30 vCPU-minutes."]}}